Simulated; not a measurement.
{"formula": "Ga2CrMoO6", "space_group": "C2/c", "property": "infrared spectrum", "method": {"name": "r²SCAN+U (U = 1 eV on Cr and 2.7 eV on Mo), from the harmonic vibrations at Γ and the Born charges, with those charges from Berry phases, and with the electronic permittivity in HSE06", "program": "dft", "known_error": "In our tests of r²SCAN on 200 measured infrared and Raman lines of 41 crystals, half of the frequencies were within 1.6% and nine in ten within 7%, soft ones worst, but no intensity was compared with a measurement; none of those tests was on a magnet."}, "notes": ["In our tests HSE06's electronic permittivity was 5% below the measured one in MnO, and 7 to 25% below PBEsol+U's in four oxides.", "By symmetry, the optical modes are 14Ag + 16Bg, seen in Raman spectra alone; and 13Au + 14Bu, seen in infrared spectra alone.", "Only a few kinds of bond are examined in naming a mode's motion, so it may also stretch others.", "The magnetic order has less symmetry than the atoms, and the modes are averaged over its domains, so any splitting that it causes is left out.", "The lines are at their harmonic, transverse frequencies. Stability away from Γ wasn't calculated. Intensities are areas, averaged over directions and for a mole of the formula as it's written. A relative one has the largest as 100, and is null where symmetry forbids the line. Brackets give the direction of the field that is absorbed. Only the main shares of the kinetic energy are given.", "The remaining notes are on the crystal's structure and ground state.", "The gap in r²SCAN+U may be too narrow, but a U on Mo or W can also open a gap in a crystal that is really a metal.", "r²SCAN+U can choose the wrong magnetic order, or give one to a crystal that really has none."], "caution": "Some of these results are doubtful; see the notes after them.", "structure": {"cell": {"a": 9.673, "b": 8.916, "c": 5.314, "beta": 100.68}, "sites": [["Ga", "8f", 0.1916, 0.0929, 0.3077], ["Cr", "4e", 0, 0.4093, 0.25], ["Mo", "4e", 0, 0.7653, 0.25], ["O", "8f", 0.1107, 0.4183, 0.6134], ["O", "8f", 0.1153, 0.2564, 0.1286], ["O", "8f", 0.1338, 0.0755, 0.6168]], "relaxed_in": "r²SCAN+U (U = 1 eV on Cr and 2.7 eV on Mo)", "starting_structure": "a calculated one from the Alexandria database"}, "values": {"infrared_active_lines": 27, "strongest_line_cm-1": 461, "its_intensity_km_per_mol": 1341, "total_intensity_km_per_mol": 6671, "highest_polar_longitudinal_frequency_cm-1": 779, "lines": [{"frequency_cm-1": 100, "symmetry": "Bg", "relative_intensity": null, "raman_active": true, "kinetic_energy": "Ga 51%, Mo 31%, O 15%"}, {"frequency_cm-1": 121, "symmetry": "Ag", "relative_intensity": null, "raman_active": true, "kinetic_energy": "Ga 65%, O 17%, Mo 17%"}, {"frequency_cm-1": 146, "symmetry": "Ag", "relative_intensity": null, "raman_active": true, "kinetic_energy": "Ga 54%, Mo 31%"}, {"frequency_cm-1": 162, "symmetry": "Bg", "relative_intensity": null, "raman_active": true, "kinetic_energy": "Mo 49%, O 24%, Ga 17%"}, {"frequency_cm-1": 163, "symmetry": "Bu (⊥ b)", "relative_intensity": 2, "raman_active": false, "kinetic_energy": "Ga 55%, O 22%, Cr 16%"}, {"frequency_cm-1": 171, "symmetry": "Bu (⊥ b)", "relative_intensity": 0, "raman_active": false, "kinetic_energy": "Cr 34%, Ga 29%, Mo 19%"}, {"frequency_cm-1": 177, "symmetry": "Au (∥ b)", "relative_intensity": 0, "raman_active": false, "kinetic_energy": "Ga 69%"}, {"frequency_cm-1": 178, "symmetry": "Bg", "relative_intensity": null, "raman_active": true, "kinetic_energy": "Ga 61%, O 18%"}, {"frequency_cm-1": 181, "symmetry": "Bg", "relative_intensity": null, "raman_active": true, "kinetic_energy": "Ga 37%, Mo 30%, O 28%"}, {"frequency_cm-1": 184, "symmetry": "Ag", "relative_intensity": null, "raman_active": true, "kinetic_energy": "Ga 58%, O 20%, Cr 20%"}, {"frequency_cm-1": 209, "symmetry": "Bu (⊥ b)", "relative_intensity": 18, "raman_active": false, "kinetic_energy": "O 52%, Ga 29%, Mo 18%"}, {"frequency_cm-1": 218, "symmetry": "Au (∥ b)", "relative_intensity": 2, "raman_active": false, "kinetic_energy": "O 74%, Mo 18%"}, {"frequency_cm-1": 219, "symmetry": "Bu (⊥ b)", "relative_intensity": 0, "raman_active": false, "kinetic_energy": "O 63%"}, {"frequency_cm-1": 236, "symmetry": "Au (∥ b)", "relative_intensity": 2, "raman_active": false, "kinetic_energy": "Ga 43%, Mo 29%, O 28%"}, {"frequency_cm-1": 240, "symmetry": "Bg", "relative_intensity": null, "raman_active": true, "kinetic_energy": "Cr 49%, Mo 22%, O 21%"}, {"frequency_cm-1": 256, "symmetry": "Bu (⊥ b)", "relative_intensity": 9, "raman_active": false, "kinetic_energy": "O 42%, Mo 36%"}, {"frequency_cm-1": 266, "symmetry": "Ag", "relative_intensity": null, "raman_active": true, "kinetic_energy": "O 42%, Ga 33%, Mo 24%"}, {"frequency_cm-1": 271, "symmetry": "Bg", "relative_intensity": null, "raman_active": true, "kinetic_energy": "O 68%, Ga 15%"}, {"frequency_cm-1": 282, "symmetry": "Ag", "relative_intensity": null, "raman_active": true, "kinetic_energy": "O 60%, Ga 22%"}, {"frequency_cm-1": 285, "symmetry": "Au (∥ b)", "relative_intensity": 0, "raman_active": false, "kinetic_energy": "Ga 79%"}, {"frequency_cm-1": 303, "symmetry": "Bg", "relative_intensity": null, "raman_active": true, "kinetic_energy": "Ga 43%, O 39%"}, {"frequency_cm-1": 306, "symmetry": "Bu (⊥ b)", "relative_intensity": 1, "raman_active": false, "kinetic_energy": "Mo 40%, Ga 35%"}, {"frequency_cm-1": 315, "symmetry": "Au (∥ b)", "relative_intensity": 0, "raman_active": false, "kinetic_energy": "Cr 35%, O 28%, Ga 25%"}, {"frequency_cm-1": 335, "symmetry": "Ag", "relative_intensity": null, "raman_active": true, "kinetic_energy": "Cr 63%, Ga 26%"}, {"frequency_cm-1": 345, "symmetry": "Bg", "relative_intensity": null, "raman_active": true, "kinetic_energy": "Cr 50%, Mo 17%, O 17%"}, {"frequency_cm-1": 359, "symmetry": "Au (∥ b)", "relative_intensity": 2, "raman_active": false, "kinetic_energy": "O 81%"}, {"frequency_cm-1": 384, "symmetry": "Bg", "relative_intensity": null, "raman_active": true, "kinetic_energy": "O 60%, Mo 16%"}, {"frequency_cm-1": 389, "symmetry": "Ag", "relative_intensity": null, "raman_active": true, "kinetic_energy": "O 89%"}, {"frequency_cm-1": 393, "symmetry": "Bu (⊥ b)", "relative_intensity": 0, "raman_active": false, "kinetic_energy": "O 39%, Cr 37%, Ga 19%"}, {"frequency_cm-1": 421, "symmetry": "Bu (⊥ b)", "relative_intensity": 2, "raman_active": false, "kinetic_energy": "O 86%"}, {"frequency_cm-1": 427, "symmetry": "Ag", "relative_intensity": null, "raman_active": true, "kinetic_energy": "O 99%", "motion": "stretches Cr–O"}, {"frequency_cm-1": 433, "symmetry": "Bg", "relative_intensity": null, "raman_active": true, "kinetic_energy": "O 76%", "motion": "stretches Cr–O"}, {"frequency_cm-1": 440, "symmetry": "Bu (⊥ b)", "relative_intensity": 19, "raman_active": false, "kinetic_energy": "O 81%, Cr 17%", "motion": "stretches Cr–O"}, {"frequency_cm-1": 455, "symmetry": "Ag", "relative_intensity": null, "raman_active": true, "kinetic_energy": "O 90%"}, {"frequency_cm-1": 461, "symmetry": "Au (∥ b)", "relative_intensity": 100, "raman_active": false, "kinetic_energy": "O 73%, Cr 22%", "motion": "stretches Cr–O"}, {"frequency_cm-1": 471, "symmetry": "Bg", "relative_intensity": null, "raman_active": true, "kinetic_energy": "O 90%"}, {"frequency_cm-1": 478, "symmetry": "Bu (⊥ b)", "relative_intensity": 93, "raman_active": false, "kinetic_energy": "O 79%", "motion": "stretches Cr–O"}, {"frequency_cm-1": 479, "symmetry": "Au (∥ b)", "relative_intensity": 1, "raman_active": false, "kinetic_energy": "O 95%"}, {"frequency_cm-1": 495, "symmetry": "Bg", "relative_intensity": null, "raman_active": true, "kinetic_energy": "O 76%, Cr 18%", "motion": "stretches Cr–O"}, {"frequency_cm-1": 539, "symmetry": "Ag", "relative_intensity": null, "raman_active": true, "kinetic_energy": "O 88%"}, {"frequency_cm-1": 540, "symmetry": "Au (∥ b)", "relative_intensity": 5, "raman_active": false, "kinetic_energy": "O 98%", "motion": "stretches Cr–O"}, {"frequency_cm-1": 555, "symmetry": "Bu (⊥ b)", "relative_intensity": 97, "raman_active": false, "kinetic_energy": "O 85%", "motion": "stretches Ga–O"}, {"frequency_cm-1": 588, "symmetry": "Bg", "relative_intensity": null, "raman_active": true, "kinetic_energy": "O 88%", "motion": "stretches Ga–O"}, {"frequency_cm-1": 591, "symmetry": "Au (∥ b)", "relative_intensity": 21, "raman_active": false, "kinetic_energy": "O 92%", "motion": "stretches Ga–O"}, {"frequency_cm-1": 595, "symmetry": "Ag", "relative_intensity": null, "raman_active": true, "kinetic_energy": "O 93%", "motion": "stretches Ga–O"}, {"frequency_cm-1": 618, "symmetry": "Bg", "relative_intensity": null, "raman_active": true, "kinetic_energy": "O 93%", "motion": "stretches Ga–O"}, {"frequency_cm-1": 634, "symmetry": "Bu (⊥ b)", "relative_intensity": 54, "raman_active": false, "kinetic_energy": "O 89%", "motion": "stretches Ga–O"}, {"frequency_cm-1": 652, "symmetry": "Ag", "relative_intensity": null, "raman_active": true, "kinetic_energy": "O 92%", "motion": "stretches Ga–O"}, {"frequency_cm-1": 657, "symmetry": "Au (∥ b)", "relative_intensity": 1, "raman_active": false, "kinetic_energy": "O 92%", "motion": "stretches Ga–O"}, {"frequency_cm-1": 668, "symmetry": "Bu (⊥ b)", "relative_intensity": 18, "raman_active": false, "kinetic_energy": "O 89%", "motion": "stretches Ga–O"}, {"frequency_cm-1": 670, "symmetry": "Bg", "relative_intensity": null, "raman_active": true, "kinetic_energy": "O 89%", "motion": "stretches Ga–O"}, {"frequency_cm-1": 672, "symmetry": "Ag", "relative_intensity": null, "raman_active": true, "kinetic_energy": "O 90%", "motion": "stretches Ga–O"}, {"frequency_cm-1": 702, "symmetry": "Au (∥ b)", "relative_intensity": 38, "raman_active": false, "kinetic_energy": "O 90%", "motion": "stretches Ga–O"}, {"frequency_cm-1": 705, "symmetry": "Bu (⊥ b)", "relative_intensity": 10, "raman_active": false, "kinetic_energy": "O 95%", "motion": "stretches Ga–O"}, {"frequency_cm-1": 730, "symmetry": "Au (∥ b)", "relative_intensity": 0, "raman_active": false, "kinetic_energy": "O 98%", "motion": "stretches Ga–O"}, {"frequency_cm-1": 732, "symmetry": "Bg", "relative_intensity": null, "raman_active": true, "kinetic_energy": "O 97%", "motion": "stretches Ga–O"}, {"frequency_cm-1": 736, "symmetry": "Ag", "relative_intensity": null, "raman_active": true, "kinetic_energy": "O 95%", "motion": "stretches Ga–O"}]}, "ground_state": {"method": "r²SCAN+U", "program": "dft", "energy_above_hull_meV_per_atom": 7, "magnetic_order": "antiferromagnetic"}, "notes_on_the_results": {"notes": ["The second strongest line, at 555 cm⁻¹, is 97% as strong as the strongest, so a small error could make them change places.", "The Born charges, as means over directions and each element's atoms, are 3.04 for Ga, 3.13 for Cr, 3.21 for Mo and −2.07 for O. A line's dipole needn't follow from the mean Born charges, since their principal values run from 2.25 to 3.58 for Cr and from −2.71 to −1.10 for O."]}, "run_times": {"this_property": ["r²SCAN+U finite-difference Γ-point phonons with their ground state (40 atoms, 36 k-points, spin-polarised): 65 min on 16 vCPUs (AMD EPYC).", "r²SCAN+U single point with Berry-phase polarisation, 61 runs (40 atoms, 90 k-points, spin-polarised): 75 s to 2.9 min each on 16 vCPUs, summing to 1.9 h.", "HSE06 single point (40 atoms, 12 k-points, spin-polarised): 93 s on 16 vCPUs (AMD EPYC).", "HSE06 DFPT permittivity and Born charges with their ground state (40 atoms, 12 k-points, further k-points of its own for the field's response, spin-polarised): 12 min on 32 vCPUs (AMD EPYC).", "Together these used 55 vCPU-hours."]}}